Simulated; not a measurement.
{"formula": "ZnGaCrO4", "space_group": "Imma", "property": "lattice thermal conductivity", "of": {"temperature_K": 300}, "method": {"name": "the phonons' Boltzmann equation with three-phonon, four-phonon and isotope scattering but none by spins, and wave-like tunnelling between branches, on forces from r²SCAN+U", "program": "The DFT code, phono3py 4.13 and FourPhonon 1.3, with our own scripts for the force constants", "known_error": "In our test of r²SCAN near 300 K on 44 crystals that are bonded in three dimensions, it lay typically 13% above single crystals' measured values and 50% above polycrystals', and one in ten was off by a factor of 2. None of those was a metal or a magnet, or held hydrogen."}, "notes": ["The conductivity is a mean over directions, for the perfect lattice as it is at 0 K, whether or not that survives to this temperature.", "The force constants were fitted to the forces in 50 randomly displaced supercells, with Born charges found by perturbation theory with PBEsol+U, on the crystal as relaxed in that, with a U of 2.8 eV on Cr.", "The strongest bonds set the cubic forces' share, which says little of a loosely held atom.", "The carriers' medians are weighted by the heat that each mode carries, and that of the free path needn't be the product of the other two. These medians follow whichever modes still carry the heat, so more scattering can raise them.", "Branches are counted from the lowest at each wavevector.", "The phonons' mesh has 630 wavevectors, and a listed mode's share of the heat is that of all its equivalent wavevectors together. The modes nearest Γ also stand for the longer waves that the mesh misses, so their shares, and those of the lowest frequencies, depend on the mesh.", "Tunnelling between branches is in the conductivity, and is left out of the shares of the heat and of the medians.", "The crystal is taken as perfectly ordered, and any mixing of its elements on one kind of site, as in a solid solution, would usually lower the conductivity, and greatly if their masses differ widely.", "An element's sites are numbered in the order in which the structure lists them.", "The heat capacity and the diffusivity too are the vibrations' alone.", "Wavevectors q are in the reciprocal axes of the conventional cell.", "The remaining notes are on the crystal's structure and ground state.", "In our tests on oxides, the gap in r²SCAN with a U missed measured ones by 0.5 eV on average, and was about as often too wide as too narrow.", "r²SCAN+U can choose the wrong magnetic order, or give one to a crystal that really has none."], "structure": {"cell": {"a": 5.895, "b": 5.868, "c": 8.363}, "sites": [["Zn", "4e", 0, 0.25, 0.6248], ["Ga", "4c", 0.25, 0.25, 0.25], ["Cr", "4a", 0, 0, 0], ["O", "8h", 0, 0.023, 0.2383], ["O", "8i", 0.2288, 0.25, 0.0129]], "relaxed_in": "r²SCAN+U (U = 1 eV on Cr)", "starting_structure": "a calculated one from the Alexandria database"}, "values": {"conductivity_W_per_m_K": 28, "conductivity_by_axis_W_per_m_K": {"a": 27, "b": 29, "c": 29}, "isotopically_pure_conductivity_W_per_m_K": 29, "conductivity_in_100_nm_grains_W_per_m_K": 11, "conductivity_by_axis_within_one_100_nm_grain_W_per_m_K": {"a": 11, "b": 11, "c": 10}, "frequency_below_which_heat_is_carried_in_100_nm_grains_cm-1": {"50%": 102, "90%": 256}, "percent_of_heat_by_the_lowest_three_branches_in_100_nm_grains": 72, "lattice_thermal_diffusivity_mm2_per_s": 9.5, "isochoric_heat_capacity_MJ_per_m3_K": 2.97, "heat_carriers": {"median_free_path_nm": 210, "median_speed_km_per_s": 3.8, "median_lifetime_ps": 43, "percent_of_heat_capacity_that_carries_half_the_heat": 0.49}, "frequency_below_which_heat_is_carried_cm-1": {"50%": 69, "90%": 172}, "percent_of_heat_by_frequency_cm-1": {"0 to 50": 31, "50 to 75": 24, "75 to 100": 19, "100 to 125": 12, "125 to 150": 3, "150 to 175": 1, "175 to 200": 2, "200 to 225": 2, "225 to 250": 2, "over 250": 4}, "percent_of_heat_by_branch": {"1": 27, "2": 37, "3": 25, "4": 1, "5": 1, "6": 0, "7 to 42": 10}, "modes_that_carry_the_most_heat": [{"branch": 2, "at": "q = (0, 1/9, 0)", "equivalent_wavevectors": 2, "frequency_cm-1": 27, "speed_km_per_s": 4.2, "lifetime_ps": 420, "percent_of_heat": 3.5}, {"branch": 3, "at": "q = (0, 1/9, 0)", "equivalent_wavevectors": 2, "frequency_cm-1": 46, "speed_km_per_s": 7.2, "lifetime_ps": 140, "percent_of_heat": 3.4}, {"branch": 1, "at": "q = (0, 0, 1/5)", "equivalent_wavevectors": 2, "frequency_cm-1": 34, "speed_km_per_s": 4.1, "lifetime_ps": 270, "percent_of_heat": 3.0}, {"branch": 2, "at": "q = (1/7, 0, 0)", "equivalent_wavevectors": 2, "frequency_cm-1": 35, "speed_km_per_s": 4.3, "lifetime_ps": 240, "percent_of_heat": 2.9}, {"branch": 3, "at": "q = (0, 1/9, 1/5)", "equivalent_wavevectors": 4, "frequency_cm-1": 76, "speed_km_per_s": 7.2, "lifetime_ps": 54, "percent_of_heat": 2.9}, {"branch": 2, "at": "q = (1/7, 1/9, 0)", "equivalent_wavevectors": 4, "frequency_cm-1": 43, "speed_km_per_s": 4.1, "lifetime_ps": 160, "percent_of_heat": 2.8}, {"branch": 2, "at": "q = (0, 0, 1/5)", "equivalent_wavevectors": 2, "frequency_cm-1": 35, "speed_km_per_s": 4.2, "lifetime_ps": 230, "percent_of_heat": 2.7}, {"branch": 3, "at": "q = (1/7, 0, 0)", "equivalent_wavevectors": 2, "frequency_cm-1": 60, "speed_km_per_s": 7.3, "lifetime_ps": 76, "percent_of_heat": 2.7}], "heat_capacity_weighted_anharmonic_linewidth_percent_of_frequency": 0.99, "cubic_forces_at_classical_thermal_displacements_percent_of_harmonic": 15, "four_phonon_percent_of_heat_carrying_phonons_scattering": 3, "tunnelling_percent_of_conductivity": 1}, "ground_state": {"method": "r²SCAN+U", "program": "dft", "energy_above_hull_meV_per_atom": 4, "magnetic_order": "antiferromagnetic"}, "notes_on_the_results": {"notes": ["The forces are those of the antiferromagnetic state that was calculated, at 0 K. Its spins then have less symmetry than the crystal, so the fit averages the force constants over their domains, and misses the harmonic forces by 0.8%. Heat that the spins carry is left out, and so is their scattering of phonons. That scattering would lower the lattice's part, above all where the spins are disordered. In our test at 300 K, MnF₂, MnO and MnTe, and NiO and Fe₂O₃ with a U, came out at 0.7 to 1.4 times their measured conductivities, but Cr₂O₃ at 3.4 times.", "The conductivity would be 3% higher without four-phonon scattering, and unchanged in the relaxation-time approximation.", "Our own correction for the longest sound waves, which phono3py's mesh samples poorly, gives 17% of the conductivity.", "The grains' walls are taken to scatter every phonon. The conductivity in grains includes 0.33 W/(m K) of tunnelling, which was calculated again with the walls' scattering added to the modes' widths. The values by axis within one grain include tunnelling.", "By the fitted force constants, the lowest optical mode at Γ is 151 cm⁻¹, with 75% of its kinetic energy on Ga and 17% on Cr; and the lowest mode of the waves that double the cell, at q = (1/2, 0, 1/2), is 96 cm⁻¹, moving the atoms mostly along b, with 31% of its kinetic energy on Ga, 26% on Zn, 21% on Cr and 22% on O (11% on O2 and 10% on O1). A mode can be low because its atoms are heavy, so these shares needn't show which atom is held most loosely.", "A separate calculation of its harmonic spectrum, by frozen waves, found no imaginary mode at its own wavevectors."]}, "run_times": {"this_property": ["Drawing of randomly displaced supercells: 3 s on 4 vCPUs (Intel Xeon).", "r²SCAN+U single point, 54 runs (spin-polarised): from 11 s (112 atoms, 1 k-point) to 85 s (140 atoms, 6 k-points) on 16 vCPUs (AMD EPYC), summing to 37 min.", "PBEsol+U single point (28 atoms, 32 k-points, spin-polarised): 21 s on 4 vCPUs (AMD EPYC).", "PBEsol+U single point (28 atoms, 160 k-points, spin-polarised): 18 s on 16 vCPUs (AMD EPYC).", "PBEsol+U relaxation (28 atoms, 32 k-points, spin-polarised, 5 steps): 16 s on 16 vCPUs (AMD EPYC).", "PBEsol+U single point with band energies, 2 runs (28 atoms, 160 k-points, spin-polarised): 23 s (bands at 31 k-points) and 27 s (bands at 81 k-points) on 16 vCPUs (AMD EPYC).", "PBEsol+U DFPT permittivity and Born charges with their ground state (28 atoms, 64 k-points, further k-points of its own for the field's response, spin-polarised): 72 s on 16 vCPUs (AMD EPYC).", "phono3py and FourPhonon, phonon Boltzmann transport with three-phonon scattering and randomly sampled four-phonon processes, after a fit of force constants to given forces (14 atoms, 630 three-phonon q-points): 5.4 min on 16 vCPUs (AMD EPYC).", "Together these used 12 vCPU-hours."]}}